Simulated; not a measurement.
{"formula": "ScZrCoIr", "space_group": "F-43m", "property": "plasma frequency and Fermi velocity", "method": {"name": "r²SCAN", "program": "The DFT code and BoltzTraP2 26.3.1", "known_error": "In our tests on 28 metals, its plasma frequencies missed the measured ones by 13% in the median and were mostly too high, most of all in the magnets Fe and FeSn, at 1.7 and 2.6 times the measured."}, "notes": ["BoltzTraP2 interpolated the bands from 120 irreducible k-points. The sums over the Fermi surface are at 300 K, without spin–orbit coupling. The plasma frequency is Drude's, unscreened. All electrons are taken to have one mean free path λ, which isn't calculated. Correlations that make electrons heavier are left out.", "These are the figures of the magnetic order that is given, and can change much with that order.", "The remaining notes are on the crystal's structure and ground state.", "r²SCAN can give a metal moments that are too large, or that the real one lacks, and can choose the wrong order."], "structure": {"cell": {"a": 6.455}, "sites": [["Sc", "4a", 0, 0, 0], ["Zr", "4b", 0.5, 0.5, 0.5], ["Co", "4c", 0.25, 0.25, 0.25], ["Ir", "4d", 0.75, 0.75, 0.75]], "relaxed_in": "r²SCAN", "starting_structure": "a calculated one from the Alexandria database"}, "values": {"plasma_frequency_eV": 3.57, "rms_fermi_velocity_1e5_m_per_s": 5.05, "resistivity_times_mean_free_path_1e-16_ohm_m2": 19.9, "spin_polarisation_of_current_percent": 84}, "ground_state": {"method": "r²SCAN", "program": "dft", "energy_above_hull_meV_per_atom": 0, "magnetic_order": "ferromagnetic"}, "notes_on_the_results": {"notes": ["The mean plasma frequency is 3.42 eV for the majority spin and 1.02 eV for the minority spin, which add in squares. In these sums the two spins have 0.28 and 0.04 states per eV and atom, with root-mean-square velocities of 5.21 and 3.94 × 10⁵ m/s. With one relaxation time, the current's spin polarisation is 84%, in favour of the majority spin."]}, "run_times": {"this_property": ["r²SCAN single point with band energies, 2 runs (4 atoms, 15×15×15 k-mesh, spin-polarised): 17 s (bands at 47 k-points) and 20 s (bands at 120 k-points) on 4 vCPUs (AMD EPYC).", "r²SCAN single point with band energies (4 atoms, 15×15×15 k-mesh, bands at 320 k-points, spin-polarised): 20 s on 16 vCPUs (Intel Xeon).", "BoltzTraP2, band interpolation and Boltzmann transport, 2 runs (4 atoms, 6 bands): 7 s (47 irreducible k-points) and 8 s (120 irreducible k-points) on 4 vCPUs (Intel Xeon).", "Together these used 8.8 vCPU-minutes."]}}